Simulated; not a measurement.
{"material": "amorphous P₀.₇Si₀.₃O₂.₃₅ on Ge", "family": "amorphous insulators on silicon, germanium and other cubic channels", "design": {"channel": "Ge", "host": "P", "guest": "Si", "share": 0.3, "nitrogen": 0}, "what": "one cell of amorphous P₀.₇Si₀.₃O₂.₃₅", "formula": "O80P24Si10", "method": "Quenched from the melt with the learned potential PET-MAD, which also gave the vibrations, and relaxed with its cell in r²SCAN (our DFT code). The gap with vibrations is from one snapshot, so its difference from the gap at rest is noisy. A gap is at Γ. It passes over one filled level for every 20 anions, and up to as many empty ones that are spread over fewer than ten atoms. The optical permittivity is from r²SCAN in VASP.", "check_against_measurements": {"summary": "This method failed its check, against internal photoemission from one group on 12 channels and photoemission from seven groups on silicon. Between channels, a change in the insulator's conduction edge over the channel's valence edge was 0.68 eV off (root mean square), where 0.5 was allowed and predicting no change gives 0.70. A change of insulator was 0.69 eV off for electrons, against 0.64, and 0.87 for holes, against 0.92. Without silica, both were about twice as far off as predicting no change. Against internal photoemission, the conduction edges of insulators other than silica lay 0.5 eV too low on silicon, on average, and 0.5 eV too high on germanium. Barriers for holes were 0.7 eV too high on average, and Al₂O₃'s and HfO₂'s on silicon 0.9 to 2.3 eV too high. Nine of the alloy channels weren't compared, SiGe among them. The channel's gap, which the barrier for electrons subtracts, is unchecked, as are the density, the permittivity and the bonds.", "properties": {}}, "caveats": ["By our own rule, a cell is partly crystallised if its cations' strongest Bragg peak is over half a perfect crystal's. Glassy ones have 0.15 to 0.4 of it, and some lie between.", "The hybrid's gaps of these glasses can miss those of real films by about 2 eV either way. Silica's is 9.9 eV against a measured 8.9 (Afanas'ev and Stesmans, 2000)."], "quench_ps": 13.8, "partly_crystallised": false, "density_g_cm3": 1.763, "optical_permittivity_zz": 1.864, "gap_ev": {"r2scan": 5.323, "hse06": 6.444, "dielectric_dependent_pbe0": 10.228, "dielectric_dependent_pbe0_with_vibrations": 9.782}, "cations": {"P": {"anions_around": 4.0, "median_bond_angstrom": 1.574}, "Si": {"anions_around": 4.0, "median_bond_angstrom": 1.625}}, "largest_force_left_ev_angstrom": 0.094, "structure_from_learned_potential": {"lattice_angstrom": [[13.063, 0.0, 0.0], [0.0, 13.063, 0.0], [0.0, 0.0, 13.063]], "sites_fractional": [["O", 0.9847, 0.6149, 0.2617], ["O", 0.588, 0.3953, 0.3135], ["O", 0.2352, 0.1645, 0.4133], ["O", 0.3092, 0.1988, 0.8195], ["P", 0.3699, 0.6039, 0.982], ["P", 0.8279, 0.2162, 0.9173], ["P", 0.1834, 0.2622, 0.4011], ["P", 0.6293, 0.8518, 0.8358], ["O", 0.4173, 0.3036, 0.9592], ["O", 0.0574, 0.6088, 0.0132], ["O", 0.6011, 0.2922, 0.4881], ["Si", 0.4548, 0.7427, 0.5101], ["O", 0.5992, 0.9997, 0.4658], ["O", 0.5568, 0.8917, 0.1838], ["O", 0.6249, 0.2244, 0.0836], ["O", 0.7334, 0.3876, 0.1237], ["P", 0.5837, 0.5835, 0.4384], ["O", 0.2852, 0.4487, 0.5132], ["O", 0.5869, 0.3812, 0.9908], ["P", 0.4962, 0.9797, 0.2127], ["O", 0.5655, 0.2489, 0.8453], ["P", 0.0391, 0.1523, 0.2844], ["O", 0.2412, 0.8356, 0.6759], ["P", 0.7268, 0.6796, 0.9393], ["O", 0.2318, 0.2504, 0.9992], ["O", 0.2444, 0.3499, 0.3458], ["P", 0.6533, 0.1145, 0.1297], ["O", 0.1317, 0.1061, 0.2159], ["O", 0.6699, 0.9656, 0.858], ["O", 0.4361, 0.1438, 0.6648], ["O", 0.36, 0.9102, 0.974], ["O", 0.1266, 0.3424, 0.8522], ["O", 0.8184, 0.9584, 0.991], ["P", 0.6787, 0.3286, 0.049], ["O", 0.6996, 0.5821, 0.4213], ["O", 0.4148, 0.5254, 0.0458], ["O", 0.3876, 0.589, 0.8611], ["O", 0.4751, 0.8484, 0.4493], ["O", 0.4049, 0.717, 0.9928], ["P", 0.7327, 0.0139, 0.9489], ["Si", 0.179, 0.4372, 0.7907], ["Si", 0.3809, 0.0404, 0.6191], ["O", 0.303, 0.4264, 0.8147], ["O", 0.6515, 0.6056, 0.905], ["O", 0.3906, 0.995, 0.1572], ["O", 0.2663, 0.0845, 0.6485], ["O", 0.8189, 0.5267, 0.286], ["O", 0.3805, 0.7958, 0.8065], ["Si", 0.3218, 0.1879, 0.6964], ["O", 0.4315, 0.3477, 0.416], ["Si", 0.3337, 0.2131, 0.9382], ["P", 0.859, 0.6901, 0.0613], ["O", 0.7446, 0.7098, 0.2789], ["O", 0.7493, 0.1068, 0.1838], ["O", 0.6014, 0.8354, 0.7302], ["O", 0.8783, 0.1848, 0.0273], ["O", 0.8474, 0.657, 0.939], ["Si", 0.3331, 0.4191, 0.403], ["P", 0.7851, 0.6293, 0.3439], ["O", 0.8694, 0.5822, 0.1126], ["O", 0.4129, 0.7575, 0.6244], ["P", 0.9851, 0.1915, 0.075], ["O", 0.285, 0.2922, 0.6441], ["P", 0.4004, 0.6293, 0.3286], ["O", 0.6438, 0.047, 0.0262], ["O", 0.0437, 0.0918, 0.0497], ["O", 0.7494, 0.2988, 0.9515], ["Si", 0.2157, 0.3747, 0.5828], ["O", 0.0368, 0.5431, 0.4363], ["O", 0.3738, 0.6901, 0.2402], ["O", 0.5501, 0.0891, 0.1864], ["Si", 0.4205, 0.8174, 0.9211], ["P", 0.3501, 0.8326, 0.6957], ["O", 0.1435, 0.5407, 0.8513], ["O", 0.7622, 0.1193, 0.8925], ["P", 0.4005, 0.4926, 0.7886], ["O", 0.2156, 0.0204, 0.0678], ["O", 0.3527, 0.5201, 0.3332], ["O", 0.0845, 0.2548, 0.3269], ["O", 0.9023, 0.2466, 0.8417], ["P", 0.5546, 0.363, 0.4159], ["P", 0.1144, 0.0208, 0.129], ["O", 0.5428, 0.8411, 0.9189], ["P", 0.5185, 0.332, 0.9021], ["P", 0.0009, 0.6382, 0.3876], ["P", 0.9172, 0.5296, 0.2126], ["O", 0.1662, 0.4451, 0.0172], ["O", 0.4921, 0.4306, 0.8374], ["O", 0.7209, 0.7864, 0.879], ["O", 0.5243, 0.6103, 0.337], ["P", 0.4969, 0.9668, 0.4406], ["O", 0.5481, 0.484, 0.4848], ["O", 0.1545, 0.437, 0.6713], ["Si", 0.1423, 0.3307, 0.9742], ["O", 0.9838, 0.0843, 0.3505], ["O", 0.925, 0.7731, 0.0906], ["O", 0.0397, 0.2844, 0.031], ["O", 0.4039, 0.0153, 0.4997], ["O", 0.1408, 0.3124, 0.5023], ["P", 0.1451, 0.5565, 0.9718], ["O", 0.4592, 0.9928, 0.326], ["O", 0.249, 0.6161, 0.9916], ["O", 0.7341, 0.7099, 0.0578], ["O", 0.3746, 0.1093, 0.9901], ["O", 0.3768, 0.6761, 0.4381], ["O", 0.4144, 0.5203, 0.6825], ["O", 0.9617, 0.4306, 0.1897], ["Si", 0.3379, 0.0063, 0.0461], ["O", 0.9692, 0.2, 0.1908], ["O", 0.8752, 0.6519, 0.4173], ["O", 0.0489, 0.7389, 0.396], ["O", 0.5595, 0.6727, 0.5135], ["O", 0.0685, 0.9256, 0.1584], ["O", 0.409, 0.9376, 0.685]]}, "structure_after_r2scan": {"lattice_angstrom": [[13.254, 0.177, 0.302], [0.177, 12.88, 0.125], [0.302, 0.125, 12.726]], "sites_fractional": [["O", 0.99, 0.5365, 0.2097], ["O", 0.6778, 0.3229, 0.4469], ["O", 0.289, 0.1666, 0.3809], ["O", 0.2964, 0.1899, 0.8121], ["P", 0.3615, 0.5955, 0.9954], ["P", 0.7938, 0.2444, 0.972], ["P", 0.2452, 0.2705, 0.3671], ["P", 0.6147, 0.8923, 0.849], ["O", 0.4118, 0.285, 0.9438], ["O", 0.0621, 0.6468, 0.9774], ["O", 0.5172, 0.31, 0.5802], ["Si", 0.5032, 0.7508, 0.5119], ["O", 0.5411, 0.0595, 0.4331], ["O", 0.5292, 0.9148, 0.1473], ["O", 0.5464, 0.2616, 0.1401], ["O", 0.6281, 0.4408, 0.1556], ["P", 0.6283, 0.5758, 0.4575], ["O", 0.3392, 0.4434, 0.499], ["O", 0.5577, 0.385, 0.9854], ["P", 0.4549, 0.977, 0.2065], ["O", 0.585, 0.2325, 0.8593], ["P", 0.0773, 0.1876, 0.2784], ["O", 0.267, 0.7224, 0.688], ["P", 0.7282, 0.7127, 0.919], ["O", 0.2214, 0.2683, 0.9893], ["O", 0.3174, 0.355, 0.3186], ["P", 0.5864, 0.1454, 0.1671], ["O", 0.1402, 0.1053, 0.2045], ["O", 0.6389, 0.0037, 0.8918], ["O", 0.4185, 0.0986, 0.6671], ["O", 0.344, 0.8975, 0.9706], ["O", 0.1358, 0.358, 0.8248], ["O", 0.7522, 0.9682, 0.05], ["P", 0.6126, 0.3536, 0.09], ["O", 0.7431, 0.5587, 0.4384], ["O", 0.3627, 0.5236, 0.0838], ["O", 0.4242, 0.5557, 0.8937], ["O", 0.5333, 0.862, 0.4596], ["O", 0.4065, 0.705, 0.0075], ["P", 0.6926, 0.0426, 0.992], ["Si", 0.1927, 0.4533, 0.7622], ["Si", 0.3467, 0.0082, 0.6237], ["O", 0.3104, 0.4427, 0.7999], ["O", 0.6617, 0.6401, 0.8738], ["O", 0.346, 0.9814, 0.1627], ["O", 0.2452, 0.0836, 0.6387], ["O", 0.8057, 0.5368, 0.255], ["O", 0.4005, 0.7698, 0.8137], ["Si", 0.3165, 0.1735, 0.687], ["O", 0.5024, 0.3688, 0.3901], ["Si", 0.3178, 0.2085, 0.9319], ["P", 0.8543, 0.7022, 0.0428], ["O", 0.7907, 0.7205, 0.3318], ["O", 0.6741, 0.1349, 0.2292], ["O", 0.5845, 0.8968, 0.7413], ["O", 0.8754, 0.2041, 0.0577], ["O", 0.8493, 0.6968, 0.914], ["Si", 0.3938, 0.4253, 0.3848], ["P", 0.8206, 0.6132, 0.3508], ["O", 0.8666, 0.5832, 0.0719], ["O", 0.4476, 0.7669, 0.6243], ["P", 0.9869, 0.2202, 0.0743], ["O", 0.303, 0.2847, 0.6321], ["P", 0.4665, 0.6364, 0.3238], ["O", 0.5991, 0.1013, 0.0498], ["O", 0.0441, 0.1172, 0.0436], ["O", 0.7105, 0.2895, 0.0498], ["Si", 0.2548, 0.3749, 0.5593], ["O", 0.9808, 0.3966, 0.3533], ["O", 0.4623, 0.7034, 0.232], ["O", 0.482, 0.0985, 0.2076], ["Si", 0.421, 0.8064, 0.9306], ["P", 0.3542, 0.7849, 0.7031], ["O", 0.1447, 0.5581, 0.8168], ["O", 0.7553, 0.1363, 0.939], ["P", 0.4168, 0.4944, 0.7884], ["O", 0.1831, 0.9885, 0.0566], ["O", 0.4044, 0.5366, 0.3235], ["O", 0.1578, 0.2748, 0.2829], ["O", 0.8361, 0.3089, 0.8886], ["P", 0.5764, 0.3483, 0.4883], ["P", 0.091, 0.0286, 0.1253], ["O", 0.536, 0.8469, 0.9328], ["P", 0.5172, 0.3158, 0.8943], ["P", 0.0158, 0.5029, 0.3365], ["P", 0.888, 0.504, 0.1661], ["O", 0.15, 0.4668, 0.9929], ["O", 0.4934, 0.3997, 0.8066], ["O", 0.7153, 0.8285, 0.8728], ["O", 0.5813, 0.5944, 0.3471], ["P", 0.4792, 0.9694, 0.4337], ["O", 0.5816, 0.4878, 0.5183], ["O", 0.1842, 0.4466, 0.6383], ["Si", 0.1364, 0.3497, 0.9511], ["O", 0.0276, 0.1476, 0.3724], ["O", 0.9143, 0.776, 0.093], ["O", 0.0291, 0.3052, 0.0015], ["O", 0.3805, 0.9665, 0.5076], ["O", 0.1923, 0.3202, 0.4679], ["P", 0.1435, 0.5795, 0.9386], ["O", 0.4286, 0.9472, 0.3242], ["O", 0.2528, 0.6248, 0.9524], ["O", 0.7306, 0.7206, 0.0445], ["O", 0.3397, 0.1009, 0.9937], ["O", 0.434, 0.6883, 0.4329], ["O", 0.4385, 0.5536, 0.6931], ["O", 0.8786, 0.3996, 0.1272], ["Si", 0.3061, 0.9914, 0.044], ["O", 0.0033, 0.2391, 0.191], ["O", 0.9259, 0.5849, 0.3913], ["O", 0.1143, 0.5432, 0.3576], ["O", 0.6072, 0.6787, 0.5189], ["O", 0.0183, 0.9567, 0.1675], ["O", 0.335, 0.9059, 0.699]]}, "run_times": ["r²SCAN and HSE06 on the channel's crystal in our DFT code (8 atoms): 44 s on 16 vCPUs (Intel Xeon).", "melt, quench and vibrations of the glass with PET-MAD, 6 runs (114 atoms): 2,326 to 2,442 s each on 4 vCPUs (AMD EPYC).", "r²SCAN relaxation of the glass in our DFT code, 5 runs (114 atoms): 423 to 877 s each on 16 vCPUs (AMD EPYC, Intel Xeon).", "levels of the glass in our DFT code, once with HSE06 and twice with dielectric-dependent PBE0, 5 runs (114 atoms): 280 to 1,039 s each on 16 vCPUs (AMD EPYC, Intel Xeon).", "r²SCAN relaxation of the glass in our DFT code, with no result: 3,830 s on 16 vCPUs (AMD EPYC).", "melt and quench of the insulator on the channel with PET-MAD, 10 runs (238 atoms): 823 to 1,501 s each on 16 vCPUs (AMD EPYC, Intel Xeon).", "r²SCAN relaxation of the stack in our DFT code, 10 runs (238 atoms): 347 to 619 s each on 16 vCPUs (AMD EPYC, Intel Xeon)."]}